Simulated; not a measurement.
{"step": "SiBrI* → SiBr* + I*", "face": "tetragonal MoSi₂(112)", "about": "Part of a network of reactions for the thermal atomic layer deposition of MoSi2 on itself. The slab was cut from the crystal at rev-vdW-DF2's lattice (a = 3.215, c = 7.867 Å), and is 8.3 Å thick, with its lowest 57% of atoms held and Si outermost. In rev-vdW-DF2 it had the lowest surface energy of 19 endings of 9 low-index faces that aren't polar, each in its smallest cell, at chemical potentials midway between those of the film's equilibria with its two neighbouring solids. In rev-vdW-DF2's tests of this slab with Cl, CO and an adatom, a finer k-mesh than the energies' moved an energy of adsorption by up to 0.02 eV (1.8%), a wider cell (where the site was the same) by 0.03 eV (2.3%), and more held layers by 0.09 eV (7.4%), where the percentages are of those energies' mean size. Its outer atoms shift off their symmetric places, in patterns that lie within 0.02 eV a cell of one another. The film is taken to be this form of the crystal, though it may grow in another, or be amorphous.", "method": "Plane-wave PAW DFT in our DFT code. rev-vdW-DF2 made the structures and vibrations, from starts that learned potentials proposed, and r²SCAN+rVV10, optB88-vdW and RPBE are single points on those structures. optB88-vdW is close kin to rev-vdW-DF2, so their agreement shows little, and RPBE has no dispersion, so it binds large fragments too weakly. A star marks what is adsorbed. Each fragment is alone in its cell on a clean face, where a film that grows is crowded and rough. Energies are electronic, with no zero-point energy unless they say so. The slab is Mo24Si60, with its lowest 48 atoms held, in a cell of 1.24 nm² by 25 Å, with a dipole correction. Its k-mesh is 2×2 shifted for structures and 3×3 for energies, which are extrapolated from a Gaussian smearing of 0.2 eV. Each energy had a search for lower electronic states. rev-vdW-DF2's also tested for a magnet, and the other methods have spin only where it found one. Wavenumbers are with the slab held still, so by the reduced mass the stretch of a bond to one of its atoms is too low, by up to about half where that atom is much the lighter. Reactants and products are each at their lowest found, and apart, from runs that aren't among those timed here. Atoms count as bonded within 1.22 times the sum of their covalent radii plus 0.1 Å, and hollows of different stacking aren't told apart.", "search": "The learned potential PET-MAD began 18 scans and 40 guesses with the bonds half made, and refined the lowest, which it also tried at 24 other places. Another learned potential climbed from 32 copies of the lowest tops. DFT tried 3 of the lowest paths, and a lower one may exist. Moves between sites and conformers are taken to be faster than the step. One calculator jumped between all these structures, which is the likely cause of any warning on its trajectory's energy.", "known_errors": ["Against 15 barriers of small molecules on Ru, Rh, Ir and NiAl, derived from measurements (three are those of functionals that match molecular beams, one of them RPBE), the mean absolute error was 0.41 eV (46% of the mean size) in rev-vdW-DF2, 0.50 (55%) in r²SCAN+rVV10, 0.35 (39%) in optB88-vdW and 0.16 (18%) in RPBE. On average rev-vdW-DF2 put the 7 from the gas 0.56 eV (77%) too low, the 5 splittings on the surface 0.29 eV (31%) too low and the 3 recombinations 0.28 eV (22%) too high. In rev-vdW-DF2, 29 differences between them of over 0.2 eV (0.87 on average) were 58% off, and 86% had the right sign. So rev-vdW-DF2 missed our pass mark (0.2 eV and 25%, with differences under 50% off and 85% right in sign). RPBE met it. Trends between faces are barely tested. No measured case had a halogen, a precursor or a large ligand, or was on Mo or a silicide.", "A random 162 steps were searched again on PET-MAD alone, about three times as hard and from another seed. In rev-vdW-DF2 its top was over 0.1 eV lower (about 14% of a typical barrier) in 24, and that much higher in 11. Only 10 of the lower ones were converged saddles that lead to the products, and those were at most 0.5 eV lower.", "As a test of the program alone, VASP made r²SCAN+rVV10 single points on the same structures for 1099 steps of smaller fragments without spin. Its barriers differed from our DFT code's by a mean 0.004 eV (0.6% of their mean size), and by at most 0.03."], "outcome": "The top is a saddle that was converged on DFT's forces, with a negative curvature along its mode. DFT relaxations from its two sides gave the structures before and after it. Those could stop at 0.05 eV/Å, so either may be a shelf and no true minimum.", "top_above_the_reactants_eV": {"rev-vdW-DF2": 0.05, "r²SCAN+rVV10": 0.1, "optB88-vdW": 0.08, "RPBE": 0.07, "range": "0.05 eV, of values near zero (0.05 eV without RPBE)"}, "reaction_energy_eV": {"rev-vdW-DF2": -0.29, "r²SCAN+rVV10": -0.35, "optB88-vdW": -0.22, "RPBE": -0.44, "range": "0.22 eV, 68% of their mean size (0.13 eV without RPBE)", "signs": "agree"}, "rates": {"about": "By transition-state theory, at kT/h over the highest in free energy of the top and the two sides, with no tunnelling, diffusion or count of equivalent paths. Where two fragments meet, a constant is per site, and is to be multiplied by both coverages. The adsorbate's atoms vibrate harmonically on a rigid slab, with imaginary modes and those under 50 cm⁻¹ raised to that, which understates the entropy of what is loosely bound.", "°C": [200, 300, 400], "forward": {"rev-vdW-DF2_zero_point_change_to_the_top_eV": -0.01, "rev-vdW-DF2_prefactor_over_the_top_at_300_°C_per_s": "1.6e+12", "log10_rate_constant_per_s": {"rev-vdW-DF2": [11.7, 11.8, 11.9], "r²SCAN+rVV10": [11.2, 11.4, 11.5], "optB88-vdW": [11.5, 11.6, 11.7], "RPBE": [11.5, 11.7, 11.8], "range": [0.5, 0.4, 0.4], "range_without_RPBE": [0.5, 0.4, 0.4]}}, "backward": {"rev-vdW-DF2_zero_point_change_to_the_top_eV": 0.0, "rev-vdW-DF2_prefactor_over_the_top_at_300_°C_per_s": "1.1e+12", "log10_rate_constant_per_s": {"rev-vdW-DF2": [8.4, 9.0, 9.5], "r²SCAN+rVV10": [7.3, 8.1, 8.7], "optB88-vdW": [8.9, 9.5, 9.9], "RPBE": [6.6, 7.6, 8.2], "range": [2.3, 1.9, 1.7], "range_without_RPBE": [1.6, 1.4, 1.2]}}}, "in_rev-vdW-DF2": {"apart": {"SiBrI*": "Si to 1 Mo and 1 Si", "I*": "I to 1 Si", "SiBr*": "Si to 1 Mo and 4 Si"}, "along_the_path": {"before": {"eV_against_the_top_on_the_structures_mesh": -0.04, "parting_Si2–I3_Å": 2.54, "bonded": "Si to 1 Mo and 1 Si"}, "top": {"eV_against_the_top_on_the_structures_mesh": 0.0, "parting_Si2–I3_Å": 2.63, "bonded": "Si to 1 Mo and 2 Si; I to 1 Si"}, "after": {"eV_against_the_top_on_the_structures_mesh": -0.31, "parting_Si2–I3_Å": 4.05, "bonded": "Si to 1 Mo and 2 Si; I to 1 Si"}}, "at_the_top": {"bonds_to_the_slab_Å": {"Si2–Si(s)": [2.35, 2.82], "Si2–Mo(s)": [2.51], "I3–Si(s)": [3.08]}, "own_bonds_Å": {"Br1–Si2": 2.29, "Si2–I3": 2.63}, "bader_charge_e": -0.28, "bader_charges_e": {"Br1": -0.62, "Si2": 0.71, "I3": -0.37}, "work_function_eV": {"clean": 4.58, "with_it": 4.8}, "d_band_centre_of_the_bonded_atoms_when_clean_eV": -0.28, "largest_move_of_a_slab_atom_Å": 0.4, "wavenumbers_cm-1": "15i 32 42 68 82 124 247 282 409", "structure_Å": "Br1 0.00 0.00 2.69; Si2 1.39 -1.19 1.32; I3 1.44 -3.45 2.67; Mo(s) 1.18 -1.67 -1.13; Si(s) 0.38 0.69 -0.51; Si(s) 3.29 -0.28 0.26; Si(s) -0.03 -3.55 -0.03"}}, "doubts": ["Some of these results are doubtful; see the notes after them."], "notes_on_the_results": {"doubts": ["SiBr* moves distant atoms of the slab by up to 0.43 Å, so its energy may include a change of the face itself."]}, "run_times": ["a search for a fragment's poses with the learned potential PET-MAD (87 atoms): 326 s on 16 vCPUs (AMD EPYC).", "a search for a step's saddles with the learned potential PET-MAD (87 atoms): 508 s on 16 vCPUs (AMD EPYC).", "rev-vdW-DF2 search for a saddle and its ends in our DFT code, with the learned potential PET-MAD choosing the steps, 2 runs (87 atoms): 367 to 590 s each on 16 vCPUs (AMD EPYC, Intel Xeon).", "rev-vdW-DF2 relaxation of a slab in our DFT code (84 atoms): 23 s on 16 vCPUs (AMD EPYC).", "rev-vdW-DF2 single point on a slab in our DFT code, with a search for lower electronic states, 3 runs (84 to 87 atoms): 16 to 304 s each on 16 vCPUs (AMD EPYC, Intel Xeon).", "r²SCAN+rVV10 single point on a slab in our DFT code, with a search for lower electronic states, 2 runs (84 to 87 atoms): 92 to 234 s each on 16 vCPUs (AMD EPYC, Intel Xeon).", "optB88-vdW single point on a slab in our DFT code, with a search for lower electronic states, 2 runs (84 to 87 atoms): 29 to 31 s each on 16 vCPUs (AMD EPYC).", "RPBE single point on a slab in our DFT code, with a search for lower electronic states, 2 runs (84 to 87 atoms): 41 to 64 s each on 16 vCPUs (AMD EPYC, Intel Xeon).", "searches for saddles and their ends with a learned potential, and not DFT (87 atoms): 25 s on one shared H100.", "rev-vdW-DF2 force constants of an adsorbate by finite differences in our DFT code (87 atoms): 249 s on 16 vCPUs (AMD EPYC)."]}